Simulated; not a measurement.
{"film": "MoSi2", "face": "tetragonal MoSi₂(110)", "precursor": "MoCl4", "co_reactants": ["SiH4", "H2"], "about": "A calculated cycle of thermal atomic layer deposition (ALD), in growth on one face of the film itself, so it says nothing of nucleation on another material. Its values are calculated, and use a measurement only where they say so. The precursor and the process may never have been tried, and volatility wasn't calculated. * marks an adsorbed species, (g) a gas and (s) a solid. Formulas show which atoms are joined, and no multiple bonds.", "caveat": "In rev-vdW-DF2's tests of this slab with Cl, CO and an adatom, a finer k-mesh than the energies' moved an energy of adsorption by up to 0.005 eV (0.2%), a wider cell (where the site was the same) by 0.007 eV (0.3%), and more held layers by 0.04 eV (2.1%), where the percentages are of those energies' mean size. The film is taken to be this form of the crystal, though it may grow in another, or be amorphous.", "series": ["Thermal ALD on tetragonal MoSi₂(110) with SiH4 and then H2, in which the metal's precursor changes", "Thermal ALD on tetragonal MoSi₂(110) from MoCl4, in which the co-reactant changes", "Thermal ALD from MoCl4 and SiH4 and then H2, in which the film or its face changes"], "conditions": "MoCl4 at 10 Pa for 2 s, then SiH4 at 100 Pa for 10 s, then H2 at 100 Pa for 10 s, each followed by 5 s in vacuum. Single MoCl4 units are in equilibrium with larger molecules, which are taken to land as such units with no barrier.", "method": {"slab": "The slab was cut from the crystal at rev-vdW-DF2's lattice (a = 3.215, c = 7.867 Å), and is 6.8 Å thick, with its lowest 50% of atoms held and Mo and Si outermost. In rev-vdW-DF2 its surface energy is 8% above that of the lowest face that was tried, (112), at chemical potentials midway between those of the film's equilibria with its two neighbouring solids.", "dft": "Plane-wave PAW DFT in our DFT code. Each adsorbed fragment and each step was calculated alone on a slab about 11 to 14 Å wide. Learned potentials proposed poses and paths, and rev-vdW-DF2 gave the structures and the adsorbates' harmonic vibrations. r²SCAN+rVV10, optB88-vdW and RPBE are single points on those. optB88-vdW is close kin to rev-vdW-DF2, so their agreement shows little. RPBE has no dispersion, and can leave a molecule unbound on those structures, which acts as a false barrier to its landing, so its kinetics means little for bulky precursors.", "network": "The steps were listed by rule: the loss of each ligand, the scissions of small fragments, chosen transfers of H and of ligands, and the ways to volatile products. A step outside that list may be faster. A metal complex or silane that any of our cycles doses is taken only in the pose in which it lands, even where a step makes it on the face. Some have a form that is lower by 0.2 to about 2 eV, so such a step can be far too slow.", "rates": "Harmonic transition-state theory, on the adsorbates' own modes less a saddle's lowest, with those under 50 cm⁻¹ raised to that, and ideal gases with their full entropy. There's no tunnelling, and equivalent paths count once. Diffusion and a molecule's landing in its adsorbed state are assumed to have no barrier. An atom joins or leaves a solid, with no barrier, as a bare adatom. On a flat face a lone one usually lies well above the solid, so the last ligand may leave more easily at a real step or island. A metal atom can also do so with one of the face's O, as at a kink, and in a further run with one halogen. Either can give etching, which may or may not be real. Where DFT's layers of a compound film's own elements, or of Al or Zn, gather into islands, atoms also pass straight between those and the solids, which can speed etching as well as growth, though a step's values are a lone adatom's. Other atoms first have to leave theirs.", "simulation": "Our own mean-field rate equations, with 15 sites a nm² and nothing fitted to measurements, ran from the clean face for up to 100 cycles. Residues can go on building up for thousands, so even a growth that isn't marked as still changing may later fall, or stop. By-products never return, one with a metal, Si or B but no C or H leaves no faster than its vapour pressure in that functional allows (where it isn't also a reactant, and the calculated solids and 100 Pa of O2 can make it up; RPBE's is often many powers of ten above the others', and can give false etching), and the face keeps its structure. In a cycle, residues stay on top and block the face, and a solid that their chemical potentials favour is only noted. The precursor was also run by itself, on the steps that all its cycles on this face share, and once more with its metal's carbides, nitrides, oxides and phosphides free to grow and one atomic layer of the film within reach. Any carbon of its own can also become graphite, with no barrier, in a third such run, and in no other. In those three its own O, and its N except on a nitride, are crowded as its other fragments are. No other solid has a surface of its own, so the model can miss the growth of an oxide that ends a real window. The cycles ended sooner only where they repeated exactly, or were very slow to integrate. Any others are marked as still changing if their deposit varied by over 5% plus 0.005 atoms a nm² in the last 30, unless they swing. A swing's mean can depend on the time steps. The metal and each calculated compound of the film's two elements can grow, with no barrier to nucleation or to mixing, though a bare metal atom reaches a compound only through its pure solid, and one atomic layer of the earlier film can react in each cycle, or in the whole of a reactant's run by itself. Many windows rest on that depth. Si or B that nothing takes up stays adsorbed, so its dose limits itself by assumption. Bare foreign adatoms that are under 1e-20 a site name no solid, unless the face also holds islands of them, or bare carbon chains.", "crowding": "A fragment's binding weakens as in DFT's layers of it, or of one with the same two or more atoms other than H, and steeply beyond the densest, which a small cell can make too sharp for a large ligand. Any other, and NH3, is raised by the layer's spreading pressure times its van der Waals footprint, and if it's volatile by at most its binding. Any attraction in DFT's layers is left out, unless single atoms gather into islands. A gas with a calculated vapour pressure counts as volatile above 1e-4 Pa, a sharp switch that can itself start or stop the growth. Only this cycle's own layers lend their curves, so another cycle on this face may crowd the same fragment differently. A molecule that may lie on top of the layer takes almost no room, so one that evaporates slowly can pile up past a layer. A metal complex's saddle is raised as its reactants are, and any other by the mean of its two sides. There are no hydrogen bonds between unlike species, so NH3 and H2O are hindered too much. In 5678 of our rev-vdW-DF2 calculations of a fragment or a saddle in a layer of another, made after this rule was chosen, the mean rise was 0.52 eV, and 0.80 eV by this rule, whose mean error was 0.50 eV (77% of the rises' mean size). 40% of those layers were of O, CO, Cl or F, and 75% on pure metals. A full layer can jam, since a step's products need their whole size in it, which can give a false lack of growth. Growth can be very sensitive to those sizes: making one residue 7% smaller cut one cycle's a hundredfold, and giving fragments that differ only in H their own sizes, in place of one, moved some onsets by over 200 K, in several functionals alike. The model also assumes that H crowds only H, that bare metal atoms crowd only each other, that a co-reactant's own O, N, halogen, Si, B, Al or Zn species crowd only each other (but for O beside a halide or oxide precursor), and that all the rest crowd each other. In DFT's layers those groups do crowd each other. The assumption stands in for a real layer's defects and for reactions on top of it, so the groups' amounts can add up to more than a real face holds. One further run has a single group."}, "checks_against_measurements": ["This model missed our pass mark against published processes (70% of each outcome right, and temperatures within 50 K, better than guessing their median and 75% in order). So did an earlier version, whose cases guided its changes. It ran at its own doses, on flat faces, and is fitted to no case, but wasn't built blind to any. Growth counted, self-limited or not, at any temperature that the paper tried, unless one foreign solid stayed favoured. The figures are rev-vdW-DF2's. Its new cases are too few for a pass. Of 6 processes that grew the metal, it grew it in 3, but all of those are just old cases with one more dose. In 6 that grew an oxide or a nitride, it grew no metal, but nothing else either. For 7 precursors, its temperatures of decomposition were a mean 219 K from the published ones (42% of the absolute temperature; +162 K with its sign), or 120 K (23%; +40 K) if their carbon can become graphite, against 85 K for guessing their median. Many of the published ones are only upper bounds, and one is disputed. On the old cases, which are no test of the changes, it grew the metal in 19 of the 24 that did (RPBE in 4, and rev-vdW-DF2 in 2 if every adsorbate crowds every other), and wrongly in 3 of the 11 that didn't. It was off by 78 K (16%; +58 K) in 18 lowest reported temperatures of growth, against 47 K for guessing, and by 267 K (50%; +255 K) in 8 of decomposition, or 126 K (24%; +37 K) with graphite, against 86 K. Temperatures outside 50 to 650 °C count as those ends, and without graphite 9 of the 15 precursors didn't decompose below 650 °C. Most of the processes that grew the metal burn the ligands of Ru, Rh or Ir, and none confirms the model's growth from a chloride, or of a silicide or an aluminide.", "The model also missed our pass mark on published processes for Co, Cu, Ni, Pt, W and four nitrides, with no silicide or aluminide among them. They were listed beforehand, but the model was then changed after runs on closely related cycles, and a few weren't calculated. In rev-vdW-DF2 it grew the metal in 13 of 15 that did (7 if every adsorbate crowds every other, and 4 in RPBE), though two of those were only a Cu precursor's own decomposition. The count stayed at 13 until more of nitrogen's steps were added, which made it 14, but that came after these results had been seen, so the gain is no test. It grew the metal in just 2 of 12 more that had been set aside as poorer tests. It grew a conducting nitride in 2 of 10 that did, and only from 450 °C. Of 28 that gave an oxide, another nitride or nothing, it wrongly grew the conductor in 11 (4 with that crowding), and nothing in 14. With O₂ or O₃ as the only co-reactant, all 12 processes of Co, Cu, Ni and W really gave oxides, but it gave the metal in 7. It was off by a mean 122 K (23% of the absolute temperature; +89 K with its sign) in 11 lowest reported temperatures of growth, most of all on the nitrides, against 79 K for guessing their median. In 11 temperatures of decomposition, many only bounds and none on Cu or Ni, it was off by 264 K (51%; +264 K), or 135 K (26%; +84 K) with graphite, against 66 K. Those figures count as 650 °C the 2 that didn't grow below that, and the 7 that didn't decompose (1 with graphite).", "Against the tabulated enthalpies of 26 whole reactions of 12 precursors (halides, carbonyls and RuO₄), for each molecule of precursor, the mean absolute error was 1.57 eV (47% of the mean size) in rev-vdW-DF2, 1.59 (47%) in r²SCAN+rVV10, 1.94 (57%) in optB88-vdW and 1.76 (52%) in RPBE. Every one was too far uphill in every method, so the methods' spread doesn't show this error. VASP repeated three of them in all but RPBE, and was a further 0.05 to 0.36 eV uphill (2% to 13% of the error). In rev-vdW-DF2, 93 differences between them of over 0.3 eV (5.1 on average) were 15% off, and 95% had the right sign. So rev-vdW-DF2 missed our pass mark (0.5 eV and 15%). For 3 that burn two precursors' ligands, the mean absolute error was 5.53 eV (8.9% of the mean size) in rev-vdW-DF2, 4.46 (7.1%) in r²SCAN+rVV10, 5.67 (9.1%) in optB88-vdW and 4.88 (7.8%) in RPBE. So rev-vdW-DF2 missed our pass mark (the same).", "Against 15 barriers of small molecules on Ru, Rh, Ir and NiAl, derived from measurements (three are those of functionals that match molecular beams, one of them RPBE), the mean absolute error was 0.41 eV (46% of the mean size) in rev-vdW-DF2, 0.50 (55%) in r²SCAN+rVV10, 0.35 (39%) in optB88-vdW and 0.16 (18%) in RPBE. On average rev-vdW-DF2 put the 7 from the gas 0.56 eV (77%) too low, the 5 splittings on the surface 0.29 eV (31%) too low and the 3 recombinations 0.28 eV (22%) too high. In rev-vdW-DF2, 29 differences between them of over 0.2 eV (0.87 on average) were 58% off, and 86% had the right sign. So rev-vdW-DF2 missed our pass mark (0.2 eV and 25%, with differences under 50% off and 85% right in sign). RPBE met it. Trends between faces are barely tested. No measured case had a halogen, a precursor or a large ligand, or was on Mo or a silicide.", "Against 9 binding energies of H, O and small molecules on Ru, Rh and Ir, derived from measurements, the mean absolute error was 0.33 eV (29% of the mean size) in rev-vdW-DF2, 0.49 (43%) in r²SCAN+rVV10, 0.33 (29%) in optB88-vdW and 0.29 (25%) in RPBE. In rev-vdW-DF2, all of them were too strong. RPBE's error is mostly that of NH₃ and two alkanes, which it binds too weakly or not at all. In rev-vdW-DF2, 7 differences between them of over 0.2 eV (0.61 on average) were 25% off, and 100% had the right sign. So rev-vdW-DF2 missed our pass mark (0.2 eV and 25%, with differences under 50% off and 85% right in sign). Trends between faces are barely tested. No measured case had a halogen, a precursor or a large ligand, or was on Mo or a compound."], "this_network": {"fragments": 25, "steps": {"with a saddle": 29, "with no saddle on their lowest proposed path": 2, "with an estimated top": 3, "dropped, since a fragment of theirs falls apart by itself": 1}, "layers": 7}, "how_steps_are_given": "Each functional's list is the reaction energy and the barrier (electronic, in eV), and log10 of the rate constant per second at 200, 300 and 400 °C. All are for the bare face, and count from reactants that lie apart, so crowding changes them. A rate is the constant times each reactant's coverage, and a landing's is for one site at its dose's pressure. The bonds and the prefactor are rev-vdW-DF2's, and the prefactor goes with the electronic barrier at 300 °C. The lists of fastest steps rank only scissions, chosen transfers and desorption, and not additions or most other reverse steps, which may be faster.", "cycle": {"simulation": "rev-vdW-DF2's at 275 °C", "outcome": "self-limited growth; a dose converts or removes nearly all of the main solid within reach, so the amounts may depend on that assumed depth", "its last cycle's balance for each Mo atom, to two figures, without traces but with side reactions, which an endless supply of gas can make huge": "MoCl4(g) + 3 SiH4(g) → MoSi2(s) + 0.95 SiCl4(g) + 0.066 SiCl2(g) + 6 H2(g)", "route": "One closed route along that cycle's net flows, for one unit of MoSi2. Others run beside it, so its net reaction needn't be the balance. On balance this route takes up no H2.", "net": {"reaction": "MoCl4(g) + 3 SiH4(g) → MoSi2(s) + SiCl4(g) + 6 H2(g)", "electronic energy, and free energy at 200, 300 and 400 °C with each gas at 1 bar, in eV": {"rev-vdW-DF2": [-4.5, -5.79, -6.02, -6.27], "r²SCAN+rVV10": [-4.33, -5.62, -5.85, -6.1], "optB88-vdW": [-3.83, -5.12, -5.35, -5.6], "RPBE": [-3.46, -4.74, -4.98, -5.23]}, "agreement": "The functionals agree on the sign at 300 °C, where they differ by up to 1.04 eV, or 19% of its mean size.", "by_other_methods": {"about": "Enthalpy at 298 K, partly from measurement. The gases and the solid's free atoms are in each method, in Gaussians, with rev-vdW-DF2's vibrations. The atoms condense by their elements' measured enthalpies of sublimation (CRC Handbook, 2000), and a compound forms from its elements in rev-vdW-DF2. It has no spin–orbit coupling, whose lowering of a heavy atom would put deposition further downhill. No rate or simulation uses it. Against the tabulated enthalpies of 12 reductions of gaseous halides and oxides by H₂, the mean absolute error was 0.46 eV (20% of the mean size) in ωB97M-V, 0.55 (23%) in ωB97M(2) and 0.35 (15%) in CCSD(T). So ωB97M-V missed our pass mark (0.5 eV and 15%). On the 26 reactions by which the slabs' methods were checked, the mean absolute error was 0.72 eV (21% of the mean size) in ωB97M-V, 0.85 (25%) in ωB97M(2) and 0.32 (9.4%) in CCSD(T). On the 3 that burn ligands, the mean absolute error was 1.68 eV (2.7% of the mean size) in ωB97M-V, 1.68 (2.7%) in ωB97M(2) and 0.32 (2.1%) in CCSD(T) (on the 1 that gave a value). No scored case had Rh or Ir.", "enthalpy_at_25_°C_eV": {"CCSD(T)": -5.77, "ωB97M-V": -5.51, "ωB97M(2)": -5.28}}}, "doses": [{"dose": "MoCl4", "sum": "4/5 MoSi2(s) + MoCl4(g) → 3/5 Mo3Si(s) + SiCl4(g)", "steps": [{"step": "MoCl4(g) → MoCl4*", "rev-vdW-DF2": [-5.08, 0.0, 3.7, 3.7, 3.6], "r²SCAN+rVV10": [-5.08, 0.0, 3.7, 3.7, 3.6], "optB88-vdW": [-4.99, 0.0, 3.7, 3.7, 3.6], "RPBE": [-3.08, 0.0, 3.7, 3.7, 3.6]}, {"step": "SiCl4* → SiCl4(g)", "rev-vdW-DF2": [1.82, 1.82, -3.1, 0.2, 2.4], "r²SCAN+rVV10": [1.62, 1.62, -0.9, 1.9, 3.9], "optB88-vdW": [1.85, 1.85, -3.3, -0.1, 2.2], "RPBE": [0.37, 0.37, 12.5, 13.0, 13.1], "log10_prefactor": 16.2}, {"step": "MoCl4* + Si* → MoCl3* + SiCl*", "rev-vdW-DF2": [0.81, 1.18, 0.9, 3.1, 4.7], "r²SCAN+rVV10": [0.67, 1.27, 0.0, 2.4, 4.0], "optB88-vdW": [0.79, 1.15, 1.3, 3.4, 4.9], "RPBE": [0.39, 1.12, 1.6, 3.6, 5.1], "bonds_at_the_saddle": "Mo–Cl 3.58 Å, Cl–Si 2.50 Å", "log10_prefactor": 13.5}, {"step": "MoCl3* → MoCl2* + Cl*", "note": "Its lowest proposed path only rose, with no saddle, so the barrier is a lower bound for that path.", "rev-vdW-DF2": [-0.01, 0.07, 11.7, 11.8, 11.9], "r²SCAN+rVV10": [0.03, 0.05, 11.8, 11.9, 12.0], "optB88-vdW": [-0.03, 0.06, 11.8, 11.9, 11.9], "RPBE": [-0.09, 0.07, 11.7, 11.8, 11.9], "log10_prefactor": 12.4}, {"step": "MoCl2* → MoCl* + Cl*", "rev-vdW-DF2": [0.58, 0.82, 4.2, 5.7, 6.8], "r²SCAN+rVV10": [0.88, 1.15, 0.7, 2.8, 4.3], "optB88-vdW": [0.52, 0.79, 4.5, 5.9, 7.0], "RPBE": [0.34, 0.67, 5.8, 7.0, 7.9], "bonds_at_the_saddle": "Mo–Cl 3.29 Å", "log10_prefactor": 12.9}, {"step": "MoCl* → Mo* + Cl*", "rev-vdW-DF2": [0.68, 0.84, 3.5, 5.0, 6.1], "r²SCAN+rVV10": [0.81, 0.96, 2.2, 4.0, 5.2], "optB88-vdW": [0.68, 0.85, 3.4, 4.9, 6.0], "RPBE": [0.89, 1.07, 1.0, 3.0, 4.4], "bonds_at_the_saddle": "Mo–Cl 3.49 Å", "log10_prefactor": 12.4}, {"step": "SiCl* + Cl* → SiCl2*", "rev-vdW-DF2": [0.3, 0.42, 7.6, 8.4, 9.0], "r²SCAN+rVV10": [0.27, 0.44, 7.5, 8.3, 8.9], "optB88-vdW": [0.32, 0.44, 7.5, 8.3, 8.8], "RPBE": [0.35, 0.5, 6.8, 7.7, 8.4], "bonds_at_the_saddle": "Cl–Si 2.73 Å", "log10_prefactor": 12.2}, {"step": "SiCl2* + Cl* → SiCl3*", "rev-vdW-DF2": [0.19, 0.24, 10.2, 10.6, 10.9], "r²SCAN+rVV10": [0.36, 0.37, 8.8, 9.5, 10.0], "optB88-vdW": [0.2, 0.2, 10.5, 10.9, 11.2], "RPBE": [0.32, 0.32, 9.3, 10.0, 10.4], "bonds_at_the_saddle": "Si–Cl 2.83 Å", "log10_prefactor": 12.7}, {"step": "SiCl3* + Cl* → SiCl4*", "rev-vdW-DF2": [0.46, 0.75, 4.3, 5.7, 6.7], "r²SCAN+rVV10": [0.47, 0.72, 4.6, 5.9, 6.9], "optB88-vdW": [0.45, 0.73, 4.5, 5.9, 6.9], "RPBE": [0.51, 0.75, 4.3, 5.7, 6.7], "bonds_at_the_saddle": "Si–Cl 4.05 Å", "log10_prefactor": 12.3}, {"step": "Mo* → Mo(s)", "reaction_energy_eV": {"rev-vdW-DF2": -1.89, "r²SCAN+rVV10": -2.04, "optB88-vdW": -1.8, "RPBE": -1.8}}, {"step": "3/5 MoSi2(s) → 1/5 Mo3Si(s) + Si*", "times": "3", "reaction_energy_eV": {"rev-vdW-DF2": 0.26, "r²SCAN+rVV10": 0.3, "optB88-vdW": 0.15, "RPBE": 0.34}}, {"step": "1/2 Mo(s) + Si* → 1/2 MoSi2(s)", "times": "2", "reaction_energy_eV": {"rev-vdW-DF2": -0.36, "r²SCAN+rVV10": -0.43, "optB88-vdW": -0.25, "RPBE": -0.44}}]}, {"dose": "SiH4", "sum": "3/5 Mo3Si(s) + 3 SiH4(g) → 9/5 MoSi2(s) + 6 H2(g)", "steps": [{"step": "SiH4(g) → SiH4*", "times": "3", "rev-vdW-DF2": [-1.29, 0.0, 5.2, 5.1, 5.1], "r²SCAN+rVV10": [-1.41, 0.0, 5.2, 5.1, 5.1], "optB88-vdW": [-1.13, 0.0, 5.2, 5.1, 5.1], "RPBE": [-0.62, 0.0, 5.2, 5.1, 5.1]}, {"step": "SiH4* → SiH3* + H*", "times": "3", "rev-vdW-DF2": [0.03, 0.03, 12.8, 12.9, 12.9], "r²SCAN+rVV10": [0.13, 0.13, 11.9, 12.3, 12.5], "optB88-vdW": [-0.03, 0.02, 12.8, 12.9, 12.9], "RPBE": [0.02, 0.03, 12.7, 12.8, 12.8], "bonds_at_the_saddle": "Si–H 2.40 Å", "log10_prefactor": 13.1}, {"step": "SiH3* → SiH2* + H*", "times": "3", "rev-vdW-DF2": [-0.27, 0.22, 11.5, 11.8, 12.1], "r²SCAN+rVV10": [-0.34, 0.22, 11.4, 11.8, 12.0], "optB88-vdW": [-0.21, 0.26, 11.0, 11.4, 11.7], "RPBE": [-0.18, 0.23, 11.3, 11.7, 12.0], "bonds_at_the_saddle": "Si–H 2.51 Å", "log10_prefactor": 13.7}, {"step": "SiH2* → SiH* + H*", "times": "3", "note": "Its top isn't a converged saddle, but is held where a learned potential's was.", "rev-vdW-DF2": [0.09, 0.1, 12.3, 12.4, 12.5], "r²SCAN+rVV10": [0.13, 0.13, 12.1, 12.3, 12.4], "optB88-vdW": [0.07, 0.11, 12.2, 12.3, 12.5], "RPBE": [0.11, 0.11, 12.2, 12.4, 12.5], "log10_prefactor": 13.3}, {"step": "SiH* → Si* + H*", "times": "3", "rev-vdW-DF2": [-0.04, 0.19, 11.4, 11.7, 11.9], "r²SCAN+rVV10": [0.05, 0.3, 10.2, 10.7, 11.0], "optB88-vdW": [-0.04, 0.2, 11.3, 11.6, 11.8], "RPBE": [0.06, 0.26, 10.6, 11.1, 11.3], "bonds_at_the_saddle": "Si–H 2.08 Å", "log10_prefactor": 13.3}, {"step": "5/4 Mo3Si(s) + Si* → 3/4 Mo5Si3(s)", "times": "0.48", "reaction_energy_eV": {"rev-vdW-DF2": -0.4, "r²SCAN+rVV10": -0.45, "optB88-vdW": -0.32, "RPBE": -0.5}}, {"step": "1/7 Mo5Si3(s) + Si* → 5/7 MoSi2(s)", "times": "2.52", "reaction_energy_eV": {"rev-vdW-DF2": -0.23, "r²SCAN+rVV10": -0.28, "optB88-vdW": -0.11, "RPBE": -0.3}}, {"step": "2 H* → H2*", "times": "6", "rev-vdW-DF2": [-0.14, 0.15, 11.0, 11.3, 11.5], "r²SCAN+rVV10": [-0.21, 0.1, 11.5, 11.7, 11.8], "optB88-vdW": [-0.1, 0.22, 10.3, 10.7, 11.0], "RPBE": [-0.2, 0.11, 11.4, 11.6, 11.8], "bonds_at_the_saddle": "H–H 1.38 Å", "log10_prefactor": 12.6}, {"step": "H2* → H2(g)", "times": "6", "rev-vdW-DF2": [0.61, 0.61, 8.6, 9.6, 10.3], "r²SCAN+rVV10": [0.69, 0.69, 7.7, 8.9, 9.7], "optB88-vdW": [0.55, 0.55, 9.3, 10.1, 10.7], "RPBE": [0.38, 0.38, 11.1, 11.6, 12.0], "log10_prefactor": 15.0}]}]}, "competing_reactions": {"fastest_steps_of_each_reactant_and_ligand": {"MoCl4*": [{"step": "MoCl4* → MoCl3* + Cl*", "rev-vdW-DF2": [0.39, 0.67, 6.2, 7.4, 8.3], "r²SCAN+rVV10": [0.32, 0.59, 7.0, 8.1, 8.9], "optB88-vdW": [0.33, 0.63, 6.6, 7.8, 8.6], "RPBE": [0.2, 0.57, 7.2, 8.3, 9.0], "bonds_at_the_saddle": "Mo–Cl 3.41 Å", "log10_prefactor": 13.3}, {"step": "MoCl4* + SiH3* → MoCl3* + SiH3Cl*", "rev-vdW-DF2": [0.5, 0.82, 4.7, 6.2, 7.3], "r²SCAN+rVV10": [0.42, 0.82, 4.7, 6.2, 7.3], "optB88-vdW": [0.48, 0.78, 5.1, 6.6, 7.6], "RPBE": [0.38, 0.81, 4.8, 6.3, 7.4], "bonds_at_the_saddle": "Mo–Cl 4.74 Å, Cl–Si 2.97 Å", "log10_prefactor": 13.4}, {"step": "MoCl4* + Si* → MoCl3* + SiCl*", "values": "as above"}, {"step": "MoCl4* → MoCl4(g)", "rev-vdW-DF2": [5.08, 5.08, -34.6, -25.4, -18.9], "r²SCAN+rVV10": [5.08, 5.08, -34.7, -25.4, -19.0], "optB88-vdW": [4.99, 4.99, -33.7, -24.6, -18.3], "RPBE": [3.08, 3.08, -13.3, -7.8, -4.0], "log10_prefactor": 19.3}], "SiH4*": [{"step": "SiH4* → SiH3* + H*", "values": "as above"}, {"step": "SiH4* → SiH4(g)", "rev-vdW-DF2": [1.29, 1.29, 1.9, 4.3, 5.9], "r²SCAN+rVV10": [1.41, 1.41, 0.6, 3.2, 5.0], "optB88-vdW": [1.13, 1.13, 3.5, 5.6, 7.1], "RPBE": [0.62, 0.62, 9.0, 10.2, 10.9], "log10_prefactor": 15.6}, {"step": "SiH4* + Cl* → SiH3* + HCl*", "rev-vdW-DF2": [1.2, 1.2, 0.2, 2.4, 3.9], "r²SCAN+rVV10": [1.29, 1.29, -0.7, 1.7, 3.4], "optB88-vdW": [1.21, 1.21, 0.0, 2.2, 3.7], "RPBE": [1.12, 1.12, 0.5, 2.6, 4.1], "bonds_at_the_saddle": "Si–H 2.38 Å, H–Cl 1.34 Å", "log10_prefactor": 12.9}], "H2*": [{"step": "H2* → 2 H*", "rev-vdW-DF2": [0.14, 0.29, 10.7, 11.1, 11.4], "r²SCAN+rVV10": [0.21, 0.31, 10.4, 10.9, 11.2], "optB88-vdW": [0.1, 0.32, 10.4, 10.8, 11.2], "RPBE": [0.2, 0.31, 10.5, 10.9, 11.2], "bonds_at_the_saddle": "H–H 1.38 Å", "log10_prefactor": 13.6}, {"step": "H2* → H2(g)", "values": "as above"}, {"step": "H2* + Cl* → HCl* + H*", "rev-vdW-DF2": [1.31, 1.33, -1.4, 1.0, 2.6], "r²SCAN+rVV10": [1.38, 1.41, -2.3, 0.2, 2.0], "optB88-vdW": [1.33, 1.35, -1.6, 0.8, 2.5], "RPBE": [1.3, 1.33, -1.4, 1.0, 2.6], "bonds_at_the_saddle": "H–H 1.67 Å, H–Cl 1.36 Å", "log10_prefactor": 12.7}]}, "the_precursor_alone": {"about": "One dose and purge of the precursor on the clean face at 400 °C, in rev-vdW-DF2's simulation.", "gases_given_off_less_taken_up_per_nm2": {"MoCl4(g)": -13, "SiCl4(g)": 10, "MoCl3(g)": 0.29}, "left_on_each_nm2": {"MoCl4*": 2.5}, "doubt": "For its gases to leave at 400 °C, the model's crowding has to weaken their binding: MoCl3's by at least 2.2 eV. On a real face they may stay, or react in another way.", "one_of_its_routes": "MoCl4(g) → MoCl4*", "steps": [{"step": "MoCl4(g) → MoCl4*", "values": "as above"}]}, "by_thermodynamics": {"about": "Each reactant's most favourable overall reaction by itself or with the film, whatever its rate, among the calculated solids and this network's gases, by rev-vdW-DF2's free energy at 300 °C.", "MoCl4": {"reaction": "8/7 MoSi2(s) + MoCl4(g) → 3/7 Mo5Si3(s) + SiCl4(g)", "electronic energy, and free energy at 200, 300 and 400 °C with each gas at 1 bar, in eV": {"rev-vdW-DF2": [-2.18, -2.01, -1.98, -1.94], "r²SCAN+rVV10": [-2.03, -1.86, -1.82, -1.79], "optB88-vdW": [-2.17, -2.0, -1.96, -1.93], "RPBE": [-1.78, -1.61, -1.58, -1.54]}, "agreement": "The functionals agree on the sign at 300 °C, where they differ by up to 0.40 eV, or 22% of its mean size."}, "SiH4": {"reaction": "SiH4(g) → Si(s) + 2 H2(g)", "electronic energy, and free energy at 200, 300 and 400 °C with each gas at 1 bar, in eV": {"rev-vdW-DF2": [-0.24, -0.74, -0.84, -0.94], "r²SCAN+rVV10": [-0.18, -0.69, -0.78, -0.88], "optB88-vdW": [-0.2, -0.7, -0.8, -0.9], "RPBE": [0.0, -0.51, -0.6, -0.7]}, "agreement": "The functionals agree on the sign at 300 °C, where they differ by up to 0.24 eV, or 32% of its mean size."}, "H2": "none"}, "decomposition_in_the_gas": {"method": "Single points in Gaussian bases in our DFT code, on PBE0-D3(BJ) structures, for the single steps that a search with the learned potential OrbMol-v2 found likeliest. Saddles have transition-state theory's rates, and bonds that break without one a ceiling, from rejoining at every collision. The rates are for 10 Pa of the vapour in 100 Pa of N2, and are forward ones alone, so less is lost where the products rejoin. Surfaces, chains and routes of several steps aren't counted, and can be far faster. Against 5 measured rates of silanes' and aluminium alkyls' eliminations at high pressure, the rates were off by a mean factor of 18.1 in ωB97M-V, 19.8 in PBE0-D3(BJ) and 86.0 in r²SCAN-D4. As free-energy barriers, in ωB97M-V, 8 differences between them of over 0.2 eV (0.68 on average) were 29% off, and 100% had the right sign. So ωB97M-V missed our pass mark (tenfold, with differences under 50% off and 85% right in sign). No transition metal's rate was checked, nor the slowing at low pressure. These rates aren't in the simulation.", "MoCl4": {"fastest_at_400_°C": "MoCl4 → MoCl3 + Cl", "log10 of a ceiling on the calculated channels' forward rate per second at 200, 300 and 400 °C": {"ωB97M-V": [-19.1, -13.3, -9.4], "PBE0-D3(BJ)": [-20.2, -14.2, -10.2], "r²SCAN-D4": [-22.6, -16.1, -11.7], "ωB97M(2)": [-20.0, -14.1, -10.0], "CCSD(T)": [-18.8, -13.1, -9.2]}}, "SiH4": {"fastest_at_400_°C": "SiH4 → SiH2 + H2", "doubts": ["This molecule is one of the check's. At 837 °C and high pressure, ωB97M-V's rate for single molecules is 7.4 times too slow."], "log10 of the calculated channels' forward rate per second at 200, 300 and 400 °C": {"ωB97M-V": [-13.9, -9.4, -6.3], "PBE0-D3(BJ)": [-14.8, -10.2, -6.9], "r²SCAN-D4": [-15.2, -10.5, -7.2], "ωB97M(2)": [-14.9, -10.2, -7.0], "CCSD(T)": [-14.4, -9.8, -6.7]}}, "H2": {"fastest_at_400_°C": "H2 → 2 H", "log10 of a ceiling on the calculated channels' forward rate per second at 200, 300 and 400 °C": {"ωB97M-V": [-39.8, -31.6, -25.8], "PBE0-D3(BJ)": [-38.0, -30.1, -24.5], "r²SCAN-D4": [-39.4, -31.3, -25.6], "ωB97M(2)": [-39.8, -31.6, -25.8], "CCSD(T)": [-40.2, -31.9, -26.1]}}}}, "simulated_growth": {"about": "Simulated every 25 °C. Growth is the metal's atoms a nm² in the last cycle, and counts from 0.15. It's unlimited, as in chemical vapour deposition, if it's over 30 or if a dose of the precursor by itself still deposits over a quarter as much after 200 to 1,900 s of it, on the shared steps, which lack any traps or routes that this cycle's add. That deposit may then still be changing, by tenfold or more. What one reactant deposits otherwise is named at about that share, and etching is a net loss of the metal. Such rates assume an endless supply of gas. Self-limited growth needn't be saturated, since the cycle may clear the residues that stop a reactant by itself. A window is where growth is self-limited, the metal's share of the deposit is within 9 at.% of the film's, the precursor doesn't go on depositing with its residues, and no foreign solid is named. One is named only if it's favoured at the end of every dose (in unlimited growth, of the precursor's), among the elements and the incomplete set of compounds, nearly all binary, that were calculated. The face also has to hold over one atom a nm² of each of its foreign elements, even if only in whole ligands, so a solid may be favoured within a window too. Of several, the one that gains most for each of its atoms is named, though another may be more stable. Where the cycles swing, and no solid passes that test in all of them, one that passes it in over half of them is named. All four functionals put every checked deposition from a halide, a carbonyl or RuO4 too far uphill, by about half of its enthalpy's mean size, so a lack of growth, or etching, may be false even where they agree.", "doubt": "MoCl3 leaves as fast as its vapour pressure in the model allows at 350 °C in rev-vdW-DF2; 350 to 450 °C in r²SCAN+rVV10. That rate is an upper bound, and the pressure can be several powers of ten off, so any etching, onset or end of growth there is unsure. At 175 °C in rev-vdW-DF2; 175 °C in optB88-vdW the cycles don't settle, but swing, and their mean is given. Such swings need the model's uniform layer, and may not be real. In rev-vdW-DF2 at 275 to 400 °C a dose converts or removes nearly all of the main solid in the one layer within reach, so with a deeper reach it might go on.", "rev-vdW-DF2": {"outcomes": {"50 to 100 °C": "no growth of MoSi2", "275 to 650 °C": "self-limited growth; a dose converts or removes nearly all of the main solid within reach, so the amounts may depend on that assumed depth"}, "°C": [100, 150, 200, 250, 300, 350, 400], "Mo in a cycle": [0.061, 0.52, 0.82, 7.3, 17, 27, 27], "Si in a cycle": [0.12, 1.0, 1.6, 15, 35, 53, 53], "Mo from the precursor alone": [0, 0.027, 0.0078, 0.02, 0, 0, 0], "where_the_layer_swings_from_cycle_to_cycle_so_that_the_last_ones'_mean_is_given": "175 °C", "at_100_°C_where_the_cycles_give_no_growth": {"left_on_each_nm2": {"Si*": 14, "MoCl4*": 3.0, "MoCl2*": 0.081}, "most_limiting_step": "MoCl4* + Si* → MoCl3* + SiCl*, in the dose and purge of H2. Its barrier on the bare face is 1.18 eV. Made ten times faster both ways, it raises the growth a few cycles later from 0.061 to 0.14, the most of 17 tried that pile up no residue. Over the last 20 of 200 more cycles the mean growth is 0.14 with that haste, and 0.061 without."}}, "r²SCAN+rVV10": {"outcomes": {"50 to 175 °C": "no growth of MoSi2", "325 to 650 °C": "self-limited growth; a dose converts or removes nearly all of the main solid within reach, so the amounts may depend on that assumed depth"}, "°C": [100, 150, 200, 250, 300, 350, 400], "Mo in a cycle": [0, 0.025, 0.2, 0.64, 1.4, 17, 18], "Si in a cycle": [0, 0.05, 0.41, 1.3, 2.9, 34, 36], "Mo from the precursor alone": [0, 0, 0, 0, 0.0059, 0, 0], "at_175_°C_where_the_cycles_give_no_growth": {"left_on_each_nm2": {"Si*": 13, "MoCl2*": 2.4, "MoCl4*": 0.75, "SiCl*": 0.18}, "most_limiting_step": "MoCl2* → MoCl* + Cl*, in the dose and purge of SiH4. Its barrier on the bare face is 1.15 eV. Made ten times faster both ways, it raises the growth a few cycles later from 0.096 to 0.18, the most of 16 tried that pile up no residue. Over the last 20 of 200 more cycles the mean growth is 0.18 with that haste, and 0.096 without."}}, "optB88-vdW": {"outcomes": {"50 to 100 °C": "no growth of MoSi2", "250 to 650 °C": "self-limited growth; a dose converts or removes nearly all of the main solid within reach, so the amounts may depend on that assumed depth"}, "°C": [100, 150, 200, 250, 300, 350, 400], "Mo in a cycle": [0.11, 0.63, 1.5, 13, 22, 26, 26], "Si in a cycle": [0.22, 1.3, 3.0, 26, 45, 52, 52], "Mo from the precursor alone": [0.0064, 0.015, 0.01, 0, 0, 0, 0], "where_the_layer_swings_from_cycle_to_cycle_so_that_the_last_ones'_mean_is_given": "175 °C", "at_100_°C_where_the_cycles_give_no_growth": {"left_on_each_nm2": {"Si*": 13, "MoCl4*": 2.9, "SiCl*": 0.24, "MoCl2*": 0.11}, "most_limiting_step": "MoCl2* → MoCl* + Cl*, in the dose and purge of H2. Its barrier on the bare face is 0.79 eV. Made ten times faster both ways, it raises the growth a few cycles later from 0.11 to 0.21, the most of 17 tried that pile up no residue. Over the last 20 of 200 more cycles the mean growth is 0.21 with that haste, and 0.11 without."}}, "RPBE": {"outcomes": {"50 to 125 °C": "no growth of MoSi2", "275 to 500 °C": "self-limited growth; a dose converts or removes nearly all of the main solid within reach, so the amounts may depend on that assumed depth", "525 to 650 °C": "etching; a dose converts or removes nearly all of the main solid within reach, so the amounts may depend on that assumed depth"}, "°C": [100, 150, 200, 250, 300, 350, 400], "Mo in a cycle": [0, 0.24, 2.8, 8.2, 12, 13, 13], "Si in a cycle": [0.006, 0.49, 5.6, 16, 24, 27, 27], "Mo from the precursor alone": [0, 0, 0, 0, 0, -0.033, "etches all within reach"], "where_the_layer_swings_from_cycle_to_cycle_so_that_the_last_ones'_mean_is_given": "100 °C", "at_125_°C_where_the_cycles_give_no_growth": {"left_on_each_nm2": {"Si*": 13, "MoCl2*": 2.0, "MoCl4*": 0.88}, "most_limiting_step": "MoCl* → Mo* + Cl*, in the dose and purge of MoCl4. Its barrier on the bare face is 1.07 eV. Made ten times faster both ways, it raises the growth a few cycles later from 0.051 to 0.23, the most of 22 tried that pile up no residue. Over the last 20 of 200 more cycles the mean growth is 0.23 with that haste, and 0.051 without. It makes a bare adatom, which real growth may not need."}}, "rev-vdW-DF2, if every adsorbate crowds every other": {"50 to 225 °C": "no growth of MoSi2", "425 to 575 °C": "self-limited growth; a dose converts or removes nearly all of the main solid within reach, so the amounts may depend on that assumed depth", "600 to 650 °C": "no growth of MoSi2"}, "rev-vdW-DF2, if a metal atom can join or leave the film with one halogen, as at a kink": {"50 to 100 °C": "no growth of MoSi2", "275 to 650 °C": "self-limited growth; a dose converts or removes nearly all of the main solid within reach, so the amounts may depend on that assumed depth"}}, "one_simulated_cycle": {"about": "Cycle 3 of rev-vdW-DF2's simulation at 275 °C, on each nm². Only the largest amounts are given.", "doses": [{"dose": "MoCl4", "gases_given_off_less_taken_up": {"MoCl4(g)": -17, "SiCl4(g)": 16, "SiCl2(g)": 0.4}, "left_after_its_purge": {"MoCl4*": 2.6, "SiCl3*": 0.095, "SiCl4*": 0.094}, "change_in_solids": {"Mo3Si(s)": 7.1, "MoSi2(s)": -5.0, "Mo(s)": 0.066}}, {"dose": "SiH4", "gases_given_off_less_taken_up": {"H2(g)": 100, "SiH4(g)": -51, "SiCl2(g)": 0.71, "SiHCl3(g)": 0.052, "SiCl4(g)": 0.04, "SiH3Cl(g)": 0.038}, "left_after_its_purge": {"Si*": 14, "MoCl4*": 2.3, "Cl*": 0.1}, "change_in_solids": {"MoSi2(s)": 22, "Mo3Si(s)": -7.1, "Mo(s)": -0.066}}, {"dose": "H2", "gases_given_off_less_taken_up": {"HCl(g)": 0.73, "H2(g)": -0.57, "SiH3Cl(g)": 0.14, "SiCl2(g)": 0.011}, "left_after_its_purge": {"Si*": 14, "MoCl4*": 2.0, "Cl*": 0.42}, "change_in_solids": {"MoSi2(s)": 0.3}}]}, "simulated_window_up_to_400_°C": {"rev-vdW-DF2": "125 to 400 °C", "r²SCAN+rVV10": "200 to 400 °C", "optB88-vdW": "125 to 400 °C", "RPBE": "150 to 400 °C", "agreement": "All have one, and share 200 to 400 °C.", "rev-vdW-DF2, if every adsorbate crowds every other": "250 to 400 °C", "rev-vdW-DF2, if a metal atom can join or leave the film with one halogen, as at a kink": "125 to 400 °C", "caveat": "Within rev-vdW-DF2's window, a long dose of the precursor by itself favours solid MoCl2. It might go on decomposing on that solid, which the model can't show, so a real window may end far lower."}}